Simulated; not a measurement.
{"material": "amorphous Mg₀.₆Sc₀.₄O₁.₂ on monolayer MoTe₂", "family": "amorphous insulators on monolayer channels", "design": {"channel": "MoTe2", "host": "Mg", "guest": "Sc", "share": 0.4, "nitrogen": 0}, "what": "one periodic stack of amorphous Mg₀.₆Sc₀.₄O₁.₂ and monolayer MoTe₂, with two interfaces", "formula": "Mg45Mo12Sc30H8O94Te24", "method": "A stack is periodic, with one perfect trigonal prismatic sheet of 12 formula units between the two faces of a film of the insulator. The film was melted and quenched alone by the learned potential PET-MAD, with every mass set to 25 u, and four hydrogens on each face, which extra anions balance (two H₂O in an oxide). Restraints kept it within 21 Å, the anions apart, and each hydrogen on an anion near its face. That potential, with D3's dispersion, laid the sheet on the film and set the stack's height. Then r²SCAN+rVV10 relaxed its atoms for up to about eight steps at Γ, and r²SCAN at one other k-point lined up the sheet and the film's middle by the potentials at their atoms. The insulator's edges are medians over 6 cells of the glass alone, which PET-MAD quenched and r²SCAN relaxed. They are from PBE0 with 1/ε∞ of exact exchange, in one snapshot of PET-MAD's zero-point and 300 K vibrations. The sheet is cut from the 2H crystal, as r²SCAN+rVV10 relaxes that. Its edges are the free sheet's in HSE06, each moved as spin–orbit coupling moves r²SCAN's. The code is our DFT code, but for the crystal, the spin–orbit shifts and the glass's ε∞, which are VASP's.", "check_against_measurements": {"summary": "This method failed its check, against 20 barriers for holes by photoemission on MoS₂ and WS₂ of one or more layers. A change of insulator was 1.31 eV off (root mean square), where 0.5 was allowed and predicting no change gives 1.28. The values were 1.0 eV off, and the worst, one each of TiO₂ and ZnO, 2.5 eV. Three changes of channel on silica were 0.95 eV off, against 0.57. Six conduction edges by internal photoemission were from 0.4 eV too low to 1.4 eV too high. These figures are from before hydrogen was tethered to the anions in the melt. The channel's gap, which the barrier for electrons subtracts, is unchecked, as are the density, the permittivity and the bonds.", "properties": {}}, "caveats": ["The barriers rest on the dipoles of the film's faces, which the potential and the assumed amount of hydrogen set, and the standard errors leave that out. The potential feels no long-range field, and nothing keeps a film unpolarised. So a stack's barriers are for the film's middle, between faces whose own can differ by 2 eV. An insulator that is grown on a sheet may meet it quite differently, and its screening of the sheet's gap isn't included.", "A stack has a gap if r²SCAN gives it over 0.3 eV at its one k-point. The others are averaged in, and the mean is unsound if they are the majority.", "By our own rule, a cell is partly crystallised if its cations' strongest Bragg peak is over half a perfect crystal's. Glassy ones have 0.15 to 0.4 of it, and some lie between.", "The hybrid's gaps of these glasses can miss those of real films by about 2 eV either way. Silica's is 9.9 eV against a measured 8.9 (Afanas'ev and Stesmans, 2000).", "The quick quench leaves defects in some films, such as molecules of water, or silicon with under four anions."], "this_stack": {"electron_barrier_ev": 2.218, "hole_barrier_ev": 2.282, "r2scan_gap_at_one_k_point_ev": 1.51}, "mean_of_all_stacks": {"electron_barrier_ev": 2.677, "hole_barrier_ev": 1.82, "percent_with_a_gap": 100.0}, "partly_crystallised": false, "strongest_bragg_peak_of_the_cations": 0.206, "closest_pair_across_without_hydrogen": {"atoms": "Te–Mg", "angstrom": 3.02}, "hydrogens_on_no_anion": 0, "oxygens_with_two_or_more_hydrogens": 0, "quench_ps": 15.0, "structure_from_learned_potential": {"lattice_angstrom": [[12.271, 0.0, 0.0], [-6.135, 10.627, 0.0], [0.0, 0.0, 25.09]], "sites_fractional": [["Mo", 0.1606, 0.6772, 0.0718], ["Te", 0.8262, 0.3436, 0.0003], ["Te", 0.8257, 0.3463, 0.143], ["Mo", 0.3265, 0.0107, 0.0714], ["Te", 0.9951, 0.6772, 0.0], ["Te", 0.993, 0.6781, 0.1425], ["Mo", 0.1566, 0.1757, 0.0699], ["Te", 0.828, 0.843, 0.9996], ["Te", 0.8271, 0.8433, 0.1423], ["Mo", 0.327, 0.5114, 0.0707], ["Te", 0.9906, 0.1778, 0.9991], ["Te", 0.9925, 0.1764, 0.1432], ["Mo", 0.4931, 0.8451, 0.0711], ["Te", 0.1589, 0.5098, 0.0002], ["Te", 0.1613, 0.5106, 0.1435], ["Mo", 0.4926, 0.3437, 0.0703], ["Te", 0.1602, 0.0097, 0.999], ["Te", 0.1587, 0.0114, 0.1421], ["Mo", 0.6603, 0.6781, 0.07], ["Te", 0.3254, 0.3436, 0.9989], ["Te", 0.3234, 0.3408, 0.1406], ["Mo", 0.8266, 0.0105, 0.0714], ["Te", 0.4934, 0.6787, 0.9986], ["Te", 0.4952, 0.6801, 0.1411], ["Mo", 0.6595, 0.1786, 0.0723], ["Te", 0.3257, 0.8433, 0.9998], ["Te", 0.3268, 0.8447, 0.1433], ["Mo", 0.8258, 0.5118, 0.0707], ["Te", 0.4933, 0.1767, 1.0], ["Te", 0.4916, 0.178, 0.1434], ["Mo", 0.9938, 0.8442, 0.0708], ["Te", 0.6594, 0.5105, 0.9984], ["Te", 0.658, 0.5114, 0.1414], ["Mo", 0.9927, 0.344, 0.0722], ["Te", 0.6586, 0.0125, 0.0009], ["Te", 0.6604, 0.011, 0.1433], ["Sc", 0.0895, 0.3844, 0.413], ["O", 0.2667, 0.442, 0.5587], ["Mg", 0.6915, 0.0289, 0.7327], ["O", 0.2966, 0.3799, 0.8101], ["O", 0.2646, 0.0226, 0.2774], ["O", 0.9242, 0.5663, 0.2655], ["Sc", 0.4612, 0.7785, 0.7614], ["O", 0.005, 0.8723, 0.4803], ["Sc", 0.2343, 0.5076, 0.7644], ["O", 0.2746, 0.4757, 0.3991], ["O", 0.5355, 0.6538, 0.7469], ["O", 0.6018, 0.2246, 0.6854], ["O", 0.8378, 0.1907, 0.7022], ["O", 0.8787, 0.4922, 0.6856], ["Mg", 0.6997, 0.5663, 0.8386], ["Mg", 0.7545, 0.5654, 0.4068], ["O", 0.199, 0.4787, 0.2878], ["Mg", 0.769, 0.9609, 0.5401], ["O", 0.9673, 0.9618, 0.3841], ["O", 0.7929, 0.3894, 0.7862], ["O", 0.4258, 0.654, 0.6365], ["O", 0.0642, 0.5217, 0.3705], ["O", 0.7862, 0.6501, 0.7697], ["Mg", 0.487, 0.5585, 0.68], ["Mg", 0.1264, 0.2392, 0.8161], ["Mg", 0.5938, 0.4009, 0.3399], ["Mg", 0.4044, 0.7136, 0.4534], ["O", 0.0761, 0.7897, 0.5732], ["Mg", 0.3488, 0.0748, 0.7339], ["O", 0.3677, 0.8437, 0.6039], ["O", 0.7043, 0.1477, 0.3816], ["O", 0.5104, 0.2933, 0.5602], ["Mg", 0.5603, 0.0892, 0.3282], ["Mg", 0.6973, 0.1941, 0.5374], ["O", 0.6235, 0.5861, 0.369], ["Sc", 0.6106, 0.3984, 0.4954], ["Sc", 0.3403, 0.9115, 0.4263], ["O", 0.3887, 0.9296, 0.753], ["Sc", 0.8479, 0.8827, 0.3239], ["Mg", 0.4847, 0.2873, 0.6514], ["O", 0.837, 0.2858, 0.5899], ["Sc", 0.6853, 0.9988, 0.4304], ["Mg", 0.7811, 0.3103, 0.6629], ["Mg", 0.7248, 0.309, 0.411], ["O", 0.995, 0.2648, 0.3548], ["Sc", 0.4813, 0.0112, 0.6445], ["Sc", 0.5944, 0.8191, 0.633], ["O", 0.6655, 0.8887, 0.78], ["O", 0.4121, 0.4995, 0.239], ["Mg", 0.1664, 0.9178, 0.6493], ["Sc", 0.6604, 0.7117, 0.5042], ["O", 0.4746, 0.6869, 0.3257], ["O", 0.4225, 0.3801, 0.3348], ["O", 0.7974, 0.7777, 0.5622], ["O", 0.5143, 0.6457, 0.4487], ["Sc", 0.7156, 0.6028, 0.6004], ["Sc", 0.9306, 0.6894, 0.5053], ["O", 0.7288, 0.5934, 0.4825], ["O", 0.4074, 0.2567, 0.7249], ["Mg", 0.024, 0.4058, 0.3041], ["O", 0.1329, 0.5563, 0.6065], ["O", 0.7614, 0.8898, 0.4675], ["O", 0.5439, 0.0701, 0.57], ["O", 0.2938, 0.728, 0.4059], ["O", 0.1939, 0.2017, 0.2973], ["O", 0.6657, 0.4996, 0.2706], ["Mg", 0.2815, 0.3794, 0.2887], ["Mg", 0.387, 0.2804, 0.8015], ["O", 0.2888, 0.4495, 0.7006], ["Mg", 0.6277, 0.8305, 0.8563], ["Mg", 0.2288, 0.1993, 0.4633], ["O", 0.6366, 0.0199, 0.2824], ["Sc", 0.8939, 0.1653, 0.617], ["O", 0.2433, 0.739, 0.2922], ["O", 0.5077, 0.9067, 0.4542], ["O", 0.9146, 0.7531, 0.3279], ["O", 0.3187, 0.6814, 0.5197], ["Mg", 0.3865, 0.1036, 0.5571], ["Sc", 0.8518, 0.2549, 0.7832], ["O", 0.9214, 0.8881, 0.8044], ["O", 0.9354, 0.6488, 0.4223], ["Sc", 0.6012, 0.2801, 0.7668], ["Mg", 0.1086, 0.6591, 0.4255], ["O", 0.5564, 0.4208, 0.8085], ["O", 0.2341, 0.1327, 0.5343], ["Mg", 0.2498, 0.8881, 0.3218], ["O", 0.2796, 0.6751, 0.7284], ["O", 0.1463, 0.7491, 0.6691], ["O", 0.7713, 0.9797, 0.6178], ["Sc", 0.3836, 0.3659, 0.5559], ["O", 0.5963, 0.3697, 0.4177], ["O", 0.9406, 0.163, 0.8005], ["O", 0.0569, 0.6939, 0.7901], ["Mg", 0.2654, 0.2785, 0.7013], ["Mg", 0.1637, 0.5155, 0.5318], ["O", 0.7811, 0.4423, 0.3532], ["O", 0.1662, 0.8336, 0.3915], ["Mg", 0.4941, 0.0248, 0.8139], ["O", 0.1352, 0.1624, 0.749], ["Sc", 0.9575, 0.5232, 0.7595], ["Mg", 0.8267, 0.6608, 0.2645], ["O", 0.0585, 0.1863, 0.4448], ["Sc", 0.3247, 0.1741, 0.3314], ["O", 0.9166, 0.053, 0.2964], ["Mg", 0.9541, 0.6033, 0.3432], ["O", 0.7411, 0.338, 0.4896], ["Sc", 0.4346, 0.4661, 0.4101], ["Sc", 0.7772, 0.4037, 0.2733], ["Sc", 0.473, 0.549, 0.8132], ["Sc", 0.2053, 0.797, 0.7435], ["O", 0.855, 0.2956, 0.2757], ["Mg", 0.012, 0.8334, 0.3996], ["Sc", 0.9879, 0.6313, 0.6282], ["O", 0.4873, 0.8737, 0.8472], ["Mg", 0.0445, 0.9803, 0.7488], ["Mg", 0.905, 0.437, 0.5293], ["O", 0.7711, 0.9679, 0.8898], ["Mg", 0.1351, 0.1591, 0.5965], ["Sc", 0.7478, 0.7942, 0.749], ["Mg", 0.1056, 0.9511, 0.5426], ["O", 0.0864, 0.1234, 0.8739], ["Sc", 0.0659, 0.1402, 0.3556], ["O", 0.5585, 0.2421, 0.2986], ["O", 0.579, 0.8105, 0.5497], ["O", 0.5548, 0.9154, 0.6868], ["O", 0.3486, 0.0583, 0.6403], ["Mg", 0.4196, 0.6226, 0.5607], ["O", 0.8944, 0.9586, 0.7077], ["O", 0.7047, 0.7568, 0.2721], ["Sc", 0.2183, 0.7664, 0.5485], ["O", 0.6054, 0.483, 0.6605], ["Mg", 0.2809, 0.6906, 0.6501], ["O", 0.1723, 0.9431, 0.7289], ["O", 0.8561, 0.6359, 0.8767], ["Mg", 0.6024, 0.8508, 0.292], ["O", 0.8746, 0.7015, 0.6524], ["O", 0.3955, 0.3588, 0.4738], ["Sc", 0.812, 0.1341, 0.3122], ["O", 0.3144, 0.2863, 0.6262], ["O", 0.0222, 0.3874, 0.4883], ["O", 0.6163, 0.6656, 0.8568], ["O", 0.3658, 0.6331, 0.8151], ["O", 0.4433, 0.1512, 0.8066], ["O", 0.7659, 0.1032, 0.4971], ["Mg", 0.9152, 0.0176, 0.8452], ["Sc", 0.8761, 0.8745, 0.6351], ["Mg", 0.9389, 0.7438, 0.8161], ["Mg", 0.4781, 0.9018, 0.5349], ["Mg", 0.9811, 0.1511, 0.72], ["O", 0.066, 0.2415, 0.6487], ["Mg", 0.9472, 0.9874, 0.458], ["Mg", 0.7618, 0.5649, 0.7038], ["O", 0.6632, 0.1377, 0.7856], ["O", 0.5445, 0.5538, 0.557], ["O", 0.0665, 0.6234, 0.5033], ["O", 0.6888, 0.7423, 0.665], ["O", 0.2265, 0.1359, 0.3937], ["Mg", 0.9536, 0.2096, 0.4977], ["Sc", 0.5625, 0.5829, 0.2892], ["O", 0.3131, 0.9328, 0.508], ["O", 0.7042, 0.9033, 0.3621], ["Sc", 0.282, 0.6194, 0.3393], ["Mg", 0.6035, 0.731, 0.3848], ["O", 0.0405, 0.4215, 0.7713], ["O", 0.8468, 0.5492, 0.5675], ["O", 0.0633, 0.9821, 0.6177], ["Mg", 0.196, 0.4242, 0.6324], ["O", 0.9651, 0.1098, 0.5535], ["O", 0.4003, 0.0186, 0.362], ["H", 0.3694, 0.5457, 0.2314], ["H", 0.2001, 0.7012, 0.2595], ["H", 0.2065, 0.0228, 0.2519], ["H", 0.5252, 0.2273, 0.2628], ["H", 0.7866, 0.9687, 0.9271], ["H", 0.8919, 0.5992, 0.8992], ["H", 0.4097, 0.8084, 0.8623], ["H", 0.1297, 0.1127, 0.9032]]}, "structure_after_r2scan": {"lattice_angstrom": [[12.271, 0.0, 0.0], [-6.135, 10.627, 0.0], [0.0, 0.0, 25.09]], "sites_fractional": [["Mo", 0.0974, 0.6936, 0.076], ["Te", 0.765, 0.3616, 0.0026], ["Te", 0.7634, 0.361, 0.1442], ["Mo", 0.2646, 0.0284, 0.0753], ["Te", 0.9334, 0.6968, 0.0036], ["Te", 0.9287, 0.6954, 0.1461], ["Mo", 0.0946, 0.1923, 0.0731], ["Te", 0.7648, 0.8599, 0.0031], ["Te", 0.7624, 0.8635, 0.1454], ["Mo", 0.2633, 0.5282, 0.0741], ["Te", 0.9308, 0.1958, 0.0014], ["Te", 0.9302, 0.1932, 0.146], ["Mo", 0.4314, 0.8627, 0.0736], ["Te", 0.0975, 0.5294, 0.0029], ["Te", 0.0981, 0.5265, 0.1474], ["Mo", 0.4312, 0.3615, 0.0736], ["Te", 0.0974, 0.0254, 0.0035], ["Te", 0.0971, 0.0293, 0.1467], ["Mo", 0.5969, 0.6939, 0.0736], ["Te", 0.2632, 0.3613, 0.0021], ["Te", 0.2605, 0.3577, 0.1442], ["Mo", 0.7637, 0.0297, 0.0731], ["Te", 0.4304, 0.6947, 0.002], ["Te", 0.4316, 0.6967, 0.1451], ["Mo", 0.5955, 0.1937, 0.0735], ["Te", 0.2625, 0.8607, 0.0034], ["Te", 0.2661, 0.8619, 0.1467], ["Mo", 0.7642, 0.5292, 0.0734], ["Te", 0.4289, 0.1936, 0.0022], ["Te", 0.4317, 0.1965, 0.1464], ["Mo", 0.9309, 0.8621, 0.0752], ["Te", 0.5977, 0.5281, 0.0011], ["Te", 0.5981, 0.5287, 0.1442], ["Mo", 0.9328, 0.3615, 0.0744], ["Te", 0.5963, 0.0286, 0.0014], ["Te", 0.5975, 0.0291, 0.1456], ["Sc", 0.1009, 0.3751, 0.4107], ["O", 0.2786, 0.4408, 0.5589], ["Mg", 0.6956, 0.0303, 0.7329], ["O", 0.3078, 0.3855, 0.8098], ["O", 0.2689, 0.0138, 0.2762], ["O", 0.9412, 0.551, 0.2654], ["Sc", 0.4691, 0.7795, 0.7629], ["O", 0.0139, 0.8629, 0.4784], ["Sc", 0.2469, 0.5075, 0.7646], ["O", 0.2856, 0.4622, 0.396], ["O", 0.5422, 0.6511, 0.7481], ["O", 0.6141, 0.2225, 0.6858], ["O", 0.8485, 0.1882, 0.7028], ["O", 0.8913, 0.4902, 0.6854], ["Mg", 0.7129, 0.5673, 0.8367], ["Mg", 0.7668, 0.5548, 0.4072], ["O", 0.2148, 0.4737, 0.2849], ["Mg", 0.7846, 0.9528, 0.5402], ["O", 0.9837, 0.954, 0.3807], ["O", 0.8044, 0.39, 0.7861], ["O", 0.4383, 0.6537, 0.6367], ["O", 0.0797, 0.5143, 0.3685], ["O", 0.8035, 0.6533, 0.7691], ["Mg", 0.4999, 0.5589, 0.6808], ["Mg", 0.1378, 0.2443, 0.817], ["Mg", 0.6099, 0.3949, 0.3384], ["Mg", 0.4211, 0.7094, 0.4526], ["O", 0.0869, 0.7832, 0.571], ["Mg", 0.3624, 0.0747, 0.7344], ["O", 0.3764, 0.8412, 0.6027], ["O", 0.7179, 0.1397, 0.3795], ["O", 0.5199, 0.289, 0.5598], ["Mg", 0.574, 0.0806, 0.3255], ["Mg", 0.7115, 0.1857, 0.536], ["O", 0.6409, 0.5781, 0.3674], ["Sc", 0.6191, 0.388, 0.4942], ["Sc", 0.3549, 0.9043, 0.4235], ["O", 0.4015, 0.9252, 0.7563], ["Sc", 0.8635, 0.8746, 0.3204], ["Mg", 0.4951, 0.2842, 0.6507], ["O", 0.8488, 0.2797, 0.5894], ["Sc", 0.7001, 0.9922, 0.4287], ["Mg", 0.7933, 0.3081, 0.6625], ["Mg", 0.7351, 0.2984, 0.4098], ["O", 0.0094, 0.258, 0.3515], ["Sc", 0.4928, 0.0095, 0.6414], ["Sc", 0.6077, 0.8178, 0.6334], ["O", 0.6706, 0.8901, 0.7796], ["O", 0.4291, 0.4988, 0.2372], ["Mg", 0.1786, 0.9175, 0.651], ["Sc", 0.6717, 0.7049, 0.5039], ["O", 0.4904, 0.6756, 0.3264], ["O", 0.4387, 0.3737, 0.3323], ["O", 0.805, 0.7743, 0.5635], ["O", 0.5271, 0.6366, 0.4474], ["Sc", 0.7306, 0.5955, 0.5977], ["Sc", 0.9471, 0.6811, 0.5034], ["O", 0.7402, 0.5838, 0.4834], ["O", 0.4182, 0.2564, 0.724], ["Mg", 0.0384, 0.4019, 0.3002], ["O", 0.1433, 0.5554, 0.6057], ["O", 0.7736, 0.8811, 0.4661], ["O", 0.5549, 0.0664, 0.5673], ["O", 0.3086, 0.7187, 0.4045], ["O", 0.2105, 0.1956, 0.2949], ["O", 0.6841, 0.4927, 0.268], ["Mg", 0.2974, 0.3736, 0.2861], ["Mg", 0.3979, 0.2834, 0.8], ["O", 0.2985, 0.4475, 0.7004], ["Mg", 0.6408, 0.8394, 0.8569], ["Mg", 0.2398, 0.1908, 0.4627], ["O", 0.6511, 0.0099, 0.2809], ["Sc", 0.9073, 0.1609, 0.6179], ["O", 0.2791, 0.7425, 0.2901], ["O", 0.5226, 0.9011, 0.4515], ["O", 0.9301, 0.7439, 0.3251], ["O", 0.3342, 0.6799, 0.5186], ["Mg", 0.3946, 0.099, 0.5552], ["Sc", 0.8641, 0.2555, 0.783], ["O", 0.9379, 0.8922, 0.8119], ["O", 0.9484, 0.6397, 0.4209], ["Sc", 0.6133, 0.279, 0.767], ["Mg", 0.1243, 0.6515, 0.4234], ["O", 0.5662, 0.4235, 0.8089], ["O", 0.2409, 0.1214, 0.5337], ["Mg", 0.2628, 0.8809, 0.3186], ["O", 0.2903, 0.6738, 0.7284], ["O", 0.1562, 0.7478, 0.6702], ["O", 0.7856, 0.9753, 0.6183], ["Sc", 0.3963, 0.3663, 0.5556], ["O", 0.6046, 0.359, 0.4165], ["O", 0.9513, 0.1637, 0.8019], ["O", 0.0685, 0.6931, 0.7915], ["Mg", 0.2733, 0.2753, 0.7004], ["Mg", 0.1766, 0.5138, 0.5304], ["O", 0.7927, 0.4318, 0.3528], ["O", 0.1806, 0.824, 0.3885], ["Mg", 0.505, 0.0262, 0.817], ["O", 0.1481, 0.162, 0.7517], ["Sc", 0.9689, 0.5235, 0.7597], ["Mg", 0.8485, 0.6498, 0.2615], ["O", 0.068, 0.1763, 0.4428], ["Sc", 0.3414, 0.1674, 0.3304], ["O", 0.9318, 0.0455, 0.2936], ["Mg", 0.9651, 0.5907, 0.3426], ["O", 0.7511, 0.329, 0.4885], ["Sc", 0.4473, 0.4569, 0.4083], ["Sc", 0.7886, 0.3912, 0.2719], ["Sc", 0.4851, 0.5533, 0.8155], ["Sc", 0.2167, 0.796, 0.7452], ["O", 0.8683, 0.2856, 0.2724], ["Mg", 0.0263, 0.8243, 0.3969], ["Sc", 0.0027, 0.6268, 0.6275], ["O", 0.4997, 0.879, 0.8527], ["Mg", 0.0577, 0.9789, 0.754], ["Mg", 0.9153, 0.4275, 0.5286], ["O", 0.7803, 0.9779, 0.8923], ["Mg", 0.147, 0.1537, 0.597], ["Sc", 0.7529, 0.791, 0.7527], ["Mg", 0.1044, 0.9425, 0.5434], ["O", 0.0971, 0.1401, 0.8789], ["Sc", 0.0812, 0.1339, 0.3525], ["O", 0.5753, 0.2357, 0.296], ["O", 0.5919, 0.8071, 0.5491], ["O", 0.5657, 0.9174, 0.6844], ["O", 0.3602, 0.0567, 0.6404], ["Mg", 0.4325, 0.6214, 0.5613], ["O", 0.9071, 0.952, 0.7116], ["O", 0.7181, 0.7503, 0.2703], ["Sc", 0.2322, 0.7649, 0.5464], ["O", 0.6188, 0.4818, 0.6592], ["Mg", 0.2925, 0.6897, 0.6501], ["O", 0.1857, 0.9432, 0.7308], ["O", 0.8652, 0.6248, 0.877], ["Mg", 0.6152, 0.8408, 0.2916], ["O", 0.884, 0.6954, 0.6498], ["O", 0.4065, 0.3519, 0.4736], ["Sc", 0.8273, 0.1265, 0.3099], ["O", 0.3249, 0.2827, 0.6252], ["O", 0.0352, 0.3811, 0.4869], ["O", 0.6402, 0.6794, 0.8521], ["O", 0.3781, 0.6378, 0.8168], ["O", 0.4546, 0.1524, 0.8068], ["O", 0.7807, 0.0955, 0.496], ["Mg", 0.929, 0.0235, 0.8504], ["Sc", 0.8847, 0.8676, 0.6385], ["Mg", 0.952, 0.7443, 0.8189], ["Mg", 0.4894, 0.8965, 0.5328], ["Mg", 0.9903, 0.1444, 0.7221], ["O", 0.0785, 0.2364, 0.6507], ["Mg", 0.9577, 0.9774, 0.4535], ["Mg", 0.7748, 0.5669, 0.7029], ["O", 0.6736, 0.1399, 0.7868], ["O", 0.5558, 0.551, 0.5568], ["O", 0.0829, 0.619, 0.5012], ["O", 0.6999, 0.7429, 0.6697], ["O", 0.2422, 0.1329, 0.3923], ["Mg", 0.9687, 0.203, 0.4973], ["Sc", 0.5807, 0.576, 0.2873], ["O", 0.3305, 0.9273, 0.5045], ["O", 0.7211, 0.8953, 0.3608], ["Sc", 0.2983, 0.6111, 0.338], ["Mg", 0.6212, 0.7226, 0.3843], ["O", 0.0519, 0.4221, 0.7715], ["O", 0.862, 0.5429, 0.5662], ["O", 0.0714, 0.9757, 0.6188], ["Mg", 0.2061, 0.4213, 0.6323], ["O", 0.9805, 0.1082, 0.5548], ["O", 0.4133, 0.0145, 0.3593], ["H", 0.3845, 0.545, 0.2335], ["H", 0.2489, 0.7096, 0.255], ["H", 0.2073, 0.0219, 0.2556], ["H", 0.5378, 0.2242, 0.261], ["H", 0.771, 0.0411, 0.9107], ["H", 0.8989, 0.5755, 0.8913], ["H", 0.4212, 0.8105, 0.8658], ["H", 0.1445, 0.1221, 0.9041]]}, "definitions": "The barrier for holes is the channel's valence edge less the insulator's, and that for electrons is the insulator's conduction edge less the channel's. By our own rule, the glass's valence edge passes over one filled level for every 20 anions, which in oxides usually puts it 0.2 to 0.7 eV under the highest, and with nitrogen can put it further. Its conduction edge passes over up to as many empty levels that are spread over fewer than ten atoms.", "run_times": ["r²SCAN and HSE06 on the channel in our DFT code, 2 runs (3 to 12 atoms): 17 to 235 s each on 16 vCPUs (AMD EPYC, Intel Xeon).", "melt, quench and vibrations of the glass with PET-MAD, 6 runs (121 atoms): 1,260 to 1,463 s each on 4 vCPUs (Intel Xeon).", "r²SCAN relaxation of the glass in our DFT code, 6 runs (121 atoms): 121 to 938 s each on 16 vCPUs (AMD EPYC).", "levels of the glass in our DFT code, once with HSE06 and twice with dielectric-dependent PBE0, 6 runs (121 atoms): 305 to 726 s each on 16 vCPUs (AMD EPYC, Intel Xeon).", "melt and quench of the film with PET-MAD, 16 runs (177 atoms): 2,925 to 3,679 s each on 4 vCPUs (AMD EPYC).", "relaxation of the sheet on the film with PET-MAD and D3, 16 runs (213 atoms): 441 to 1,087 s each on 4 vCPUs (AMD EPYC, Intel Xeon).", "r²SCAN+rVV10 relaxation of the stack in our DFT code, 16 runs (213 atoms): 95 to 365 s each on 16 vCPUs (AMD EPYC, Intel Xeon)."]}